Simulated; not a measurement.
{"film": "amorphous In–Ga–Zn oxide (In:Ga:Zn = 4:2:3)", "defect": "an oxygen vacancy", "method": "Plane-wave PAW DFT in VASP 6.6.1, with the potentials In_d, Ga_d_GW, Zn, O and H, at 450 eV, in a periodic amorphous cell of about 72 metal atoms, made self-consistent at the one k-point (¼, ¼, ¼). Each run begins with a rough one in PBEsol, which in a charged cell gives a BRMIX warning, as it starts from neutral atoms. Every run is a single point at a structure that r²SCAN relaxed in our DFT code, in a cell that a learned potential had quenched. A defect's structure is a minimum from a search about one site. It needn't be the lowest there, nor its charge the stable one. The cell has one defect for about 100 O, and a uniform background cancels any charge. Its O are matched to the perfect film's by the least movement, which also names any vacant site, and a distance from the defect is from the nearest of that site and its H. r²SCAN and LAK are meta-GGAs, and HSE06 is a screened hybrid. A quadrupole coupling, as NMR sees it, is C_Q = eQV_zz/h, where V_zz is the largest principal value in size of the electric field gradient at the nucleus, with the atoms at rest and no spin. η is that tensor's asymmetry, from 0 to 1, and near 1 the sign of C_Q means little. Q is 2.85783 for ²H, −25.58 for ¹⁷O, 772 for ¹¹⁵In, 107 for ⁷¹Ga and 122 for ⁶⁷Zn, in mb (Pyykkö, Mol. Phys. 116, 1328, 2018), the last good to 8%. The cores are frozen, so their polarisation is left out. The atoms described are any H, any hydroxyl's O, the nearest metal to any H on metal and, where electrons are trapped, the nearby metal or pair of metals whose spheres gain most s electrons in r²SCAN. Beside an H, those must also match the metals that hold the electrons in our DFT code. If that leaves no O or no metal, the most changed one is added, which is that within 4 Å whose 1s level the defect moves most, up or down. In, Ga and Zn count as bonded to O within 2.65, 2.35 and 2.5 Å, and to H within 2.45, 2.2 and 2.25, and H to O within 1.3.", "film's_making": "The film is modelled by 6 cubic, periodic and stoichiometric cells of 168 atoms, with no surface and no hydrogen of their own. A learned potential cooled each from a melt, at 10 K/ps from 1,900 to 700 K, at no pressure. 2 more of this film's cells were dropped for beginning to crystallise. r²SCAN relaxed the cells to zero pressure, though a cube keeps a shear stress of about 1 GPa, and aged them: it put a vacancy (neutral, and +2) or a proton at each O, or a hydride beside each metal atom, relaxed, undid that and relaxed again, and kept any form that was over 0.04 eV lower with no O–O or metal–metal bond. A wider search can still find lower ones. A sputtered or ALD film isn't made so, and its structure may differ.", "known_errors": "Against PySCF's r²SCAN with all electrons in 11 small molecules, the gradients at In, Ga and Zn were on average 10 to 12% too small with the usual potentials, and 2 to 4% with semicore ones, which free the next s and p shells. With either they were about 4% too small at O, and 3% too large at H. In four cells of amorphous InGaZnO₄, semicore potentials raised In's by 10%, Ga's by 9% and Zn's by 4%. No value here is corrected for that. In five defects' cells with the usual potentials, a cutoff of 600 eV or four k-points moved an element's in r²SCAN by under 1% on average. No larger cell was tried, and no second code has repeated a film.", "lab_check": "Against seven measured couplings of Zn, Ga and O in crystalline oxides and hydroxides, r²SCAN's median miss was 20%, which misses our bar of 15%, LAK's 20% and HSE06's 18%. r²SCAN's were 20 to 26% too small at three Ga, 43% at the one Zn, and up to 17% too large at three O. With semicore potentials, which we tried afterwards, its median miss was 18%. We found none at In or H, or in a film.", "series": "Quadrupole couplings: oxygen vacancies in amorphous In–Ga–Zn oxide (In:Ga:Zn = 4:2:3)", "cell": {"name": "cell 6, site 97", "atoms_with_no_defect": "In32 Ga16 Zn24 O96", "side_Å": 13.03, "film's_density_g/cm³": 6.04}, "charge": "+2", "metals_about_the_vacant_site_in_the_perfect_film": "InGaZn", "atoms_within_4_Å_of_the_defect_or_described_below,_by_their_numbers_in_this_cell,_xyz_in_Å": "the vacant site: 0.00 0.00 0.00; In 20: 0.67 0.53 -2.18; Zn 50: 1.58 1.79 1.30; Zn 52: -1.52 2.27 0.09; O 119: -0.21 2.22 1.60; O 117: -0.19 2.34 -1.47; O 148: 2.54 -0.18 -1.43; O 78: -1.56 -0.91 2.42; O 107: 0.02 -2.95 -0.96; O 154: -2.13 0.64 -2.25; O 155: 2.08 -2.01 1.29; Ga 35: -2.94 -0.57 1.22; O 132: -2.67 1.28 1.39; O 149: -2.93 -1.45 -0.33; Ga 33: 0.94 -3.24 0.61; In 29: -1.21 1.10 3.06; O 123: -0.02 -1.02 -3.40; O 89: 2.31 2.68 -0.50; O 94: 3.24 0.92 1.48; In 21: 3.66 -1.10 0.33; In 6: -2.06 -3.38 -0.58", "about_this_form": ["The film doesn't go back once this defect is undone, so its changes include a lasting rearrangement."], "nuclei": [{"nucleus": "¹⁷O of atom 117", "is": "the most changed O within 4 Å", "neighbours_(and_how_many_O_each_metal_has)": "Ga at 2.04 Å (5 O), Zn at 2.06 Å (4 O), In at 2.11 Å (4 O), In at 2.26 Å (6 O)", "from_the_defect_Å": 2.77, "in_the_perfect_film": "Ga at 1.97 Å (5 O), Zn at 2.06 Å (5 O), In at 2.17 Å (6 O), In at 2.20 Å (5 O)", "moved_from_there_Å": 0.14, "in_the_perfect_film_in_r²SCAN": {"C_Q_MHz": -2.33, "η": 0.41}, "C_Q_MHz": {"r²SCAN": -3.47, "LAK": -3.34, "HSE06": -3.63}, "η": {"r²SCAN": 0.15, "LAK": 0.19, "HSE06": 0.12}}, {"nucleus": "¹¹⁵In of atom 20", "is": "the most changed metal within 4 Å", "neighbours": "O at 2.09, 2.11, 2.13 and 2.14 Å; nearest metal Zn at 3.11 Å", "from_the_defect_Å": 2.34, "in_the_perfect_film": "O at 2.10, 2.11, 2.20, 2.21 and 2.30 Å; nearest metal Zn at 3.14 Å", "moved_from_there_Å": 0.29, "in_the_perfect_film_in_r²SCAN": {"C_Q_MHz": 217, "η": 0.62}, "C_Q_MHz": {"r²SCAN": 206, "LAK": 202, "HSE06": 222}, "η": {"r²SCAN": 0.92, "LAK": 0.94, "HSE06": 0.9}}], "other_atoms_within_4_Å": {"columns": "the atom (and its neighbours), its distance from the defect in Å, C_Q in MHz in the perfect film in r²SCAN, the same here in r²SCAN, LAK and HSE06, and η here in r²SCAN", "rows": ["Zn 50 (4 O) 2.72 30.4 -38.2 -38.2 -40.5 0.42", "Zn 52 (4 O, was 5 O) 2.73 31.2 37.9 38.8 38.1 0.31", "O 119 (In2Zn2) 2.75 1.70 -1.31 -1.33 -1.29 0.92", "O 148 (In4) 2.92 2.34 2.91 2.73 3.05 0.74", "O 78 (InGa2) 3.02 4.84 4.75 4.28 5.03 0.15", "O 107 (In2Ga) 3.10 4.74 4.97 4.63 5.18 0.85", "O 154 (In2Zn) 3.16 -3.55 -3.21 -2.95 -3.46 0.71", "O 155 (InGaZn) 3.17 4.95 4.48 4.08 4.68 0.60", "Ga 35 (4 O) 3.23 -17.9 -21.3 -21.3 -22.2 0.81", "O 132 (InGaZn2) 3.27 -2.63 1.44 1.45 1.41 0.36", "O 149 (In2Ga, was InGaZn) 3.29 3.84 5.42 5.07 5.63 0.50", "Ga 33 (4 O) 3.43 -19.1 19.4 19.4 20.2 0.72", "In 29 (5 O) 3.47 -218 194 191 204 0.92", "O 123 (In2Zn2) 3.54 -2.49 -3.49 -3.29 -3.75 0.16", "O 89 (In2GaZn) 3.57 2.55 3.24 3.06 3.39 0.73", "O 94 (In2Zn2) 3.68 2.27 1.65 1.54 1.72 0.90", "In 21 (6 O) 3.84 -259 -246 -244 -259 0.21", "In 6 (5 O) 4.00 -115 196 194 209 0.34"]}, "run_times": ["r²SCAN ground state, with core levels and field gradients, in VASP, 2 runs (167 to 168 atoms): 496 to 617 s each on 16 vCPUs (AMD EPYC).", "LAK ground state, with core levels and field gradients, in VASP (167 atoms): 903 s on 16 vCPUs (AMD EPYC).", "HSE06 ground state, with core levels and field gradients, in VASP (167 atoms): 3,241 s on 16 vCPUs (Intel Xeon)."]}